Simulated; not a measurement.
{"formula": "Sb", "space_group": "Im-3m", "property": "phonon-limited electrical resistivity", "method": {"name": "An attempt at harmonic phonons and their coupling to the electrons by linear response in PBEsol, with spin–orbit coupling", "program": "dft", "known_error": "In our tests on 16 heavy metals it gave 0.6 to 1.3 times the measured resistivities, and typically 0.85 times."}, "notes": ["The second relaxation and the linear response have no dispersion forces.", "The second relaxation has no spin–orbit coupling.", "It's in PBEsol since we don't run r²SCAN's linear response with spin–orbit coupling."], "caution": "The crystal's structure or ground state is in some doubt; see the notes after the results.", "values": {"resistivity_300K_microohm_cm": null}, "structure": {"cell": {"a": 3.757}, "sites": [["Sb", "2a", 0, 0, 0]], "relaxed_in": "r²SCAN+rVV10", "starting_structure": "a calculated one from the Materials Project"}, "ground_state": {"method": "r²SCAN+rVV10", "program": "dft", "energy_above_hull_meV_per_atom": 319, "magnetic_order": "none"}, "notes_on_the_results": {"notes": ["No value is given. In PBEsol it has an imaginary harmonic phonon, of 3.5i meV at q = (0.5, 0.5, 0) in the reciprocal axes of the cell that is given. The crystal may distort, or be held by its atoms' own motion, or the functional may be wrong. A mode this small can also come from too few k-points. In that phonon, Sb has 100% of the atoms' mean square displacement. Of the mean square motion between Sb and its nearest neighbours (Sb), 33% is along the bonds and the rest across them. There were 2 runs, in which the phonons' mesh, the k-points and the Fermi surface's mesh stood for supercells of the following widths. At 16, 48 and 116 Å, a calculated phonon was imaginary, at 1.6i meV. At 19, 39 and 136 Å, a calculated phonon was imaginary, at 3.5i meV. For the linear response, the crystal was first relaxed again in PBEsol, where its volume is 2.3% smaller.", "The remaining notes are on the crystal's structure and ground state.", "Another structure of this formula, a measured one (COD 9009655) in space group R-3m, whose strongest bonds, judged by their lengths, form layers, lies 319 meV per atom below the crystal."]}, "run_times": {"this_property": ["PBEsol single point (1 atom, 7×7×7 k-mesh): 4 s on 4 vCPUs (Intel Xeon).", "PBEsol relaxation, 2 runs (1 atom): 8 s (21×21×21 k-mesh, 5 steps) and 9 s (15×15×15 k-mesh, 6 steps) on 4 vCPUs (Intel Xeon).", "PBEsol+SOC DFPT electron–phonon coupling with its ground state, Boltzmann resistivity and Eliashberg equations, completed despite an imaginary phonon (1 atom, 15×15×15 k-mesh, 5×5×5 q-mesh, 36×36×36 fine k- and q-mesh): 94 s on 60 vCPUs (Intel Xeon).", "PBEsol+SOC DFPT electron–phonon coupling with its ground state, Boltzmann resistivity and Eliashberg equations, stopped early after an imaginary phonon (1 atom, 12×12×12 k-mesh, 6×6×6 q-mesh): 28 s on 60 vCPUs (Intel Xeon).", "Together these used 2.1 vCPU-hours."]}}